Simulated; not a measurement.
{"formula": "La2Rh3IrSi4", "space_group": "P-4m2", "property": "electric field gradients and quadrupole couplings", "method": {"name": "r²SCAN", "program": "dft", "known_error": "These runs use's own PAW data, which differ from the ground state's."}, "notes": ["The gradients are for atoms at rest. Vzz is the tensor's principal value of largest size. A coupling is the size of eQVzz/h, for the isotope's tabulated quadrupole moment Q (Stone, IAEA, INDC(NDS)-0833, 2021). A site's number counts its element's sites in the structure's order.", "Spin–orbit coupling is left out, which can move the gradients at and beside Ir. In our tests it moved some heavy elements' by next to nothing, and Bi's in Bi₂Se₃ by over half."], "structure": {"cell": {"a": 4.193, "c": 9.984}, "sites": [["La", "2g", 0, 0.5, 0.2572], ["Rh", "1a", 0, 0, 0], ["Rh", "2g", 0, 0.5, 0.6252], ["Ir", "1b", 0.5, 0.5, 0], ["Si", "1c", 0.5, 0.5, 0.5], ["Si", "1d", 0, 0, 0.5], ["Si", "2g", 0, 0.5, 0.8744]], "relaxed_in": "r²SCAN", "starting_structure": "a calculated one from the Alexandria database"}, "values": {"sites": {"La": {"Vzz_1e21_V_per_m2": 4.04, "asymmetry": 0.31, "isotope": "139La", "quadrupole_coupling_size_MHz": 20.1, "highest_NQR_line_MHz": 4.27}, "Rh1": {"Vzz_1e21_V_per_m2": 1.39, "asymmetry": 0.0}, "Rh2": {"Vzz_1e21_V_per_m2": -2.22, "asymmetry": 0.33}, "Ir": {"Vzz_1e21_V_per_m2": 7.13, "asymmetry": 0.0, "Vzz_axis": "along c", "isotope": "191Ir", "quadrupole_coupling_size_MHz": 141, "highest_NQR_line_MHz": 70.3}, "Si1": {"Vzz_1e21_V_per_m2": -3.12, "asymmetry": 0.0}, "Si2": {"Vzz_1e21_V_per_m2": -3.13, "asymmetry": 0.0}, "Si3": {"Vzz_1e21_V_per_m2": -1.53, "asymmetry": 0.48}}}, "ground_state": {"method": "r²SCAN", "program": "dft", "energy_above_hull_meV_per_atom": 47, "magnetic_order": "none"}, "notes_on_the_results": {"notes": ["By Löwdin's projections in the DFT code, Ir's d orbitals hold 8.06 electrons, and dxy + dx²−y² − (dxz + dyz)/2 − dz² is −0.18, with z along the axis of Vzz. These counts move charge from anions to cations, so they compare only between sites with like neighbours, and to about 0.03 electron. A positive imbalance makes Vzz more positive, but uneven p orbitals, which aren't counted, often outweigh it.", "The gradient at Ir is less sure than the known error says.", "At La, Rh1, Rh2, Si1, Si2 and Si3, a coarser mesh of k-points may change the gradient by up to a quarter, or by 0.04 × 10²¹ V/m² where it is small.", "The remaining notes are on the crystal's structure and ground state.", "Another structure of this formula, one built by analogy with a form of Nd₂RuRh₃Si₄, in space group P-4m2 too but with its atoms arranged differently, lies 47 meV per atom below the crystal."]}, "run_times": {"this_property": ["r²SCAN single point with electric field gradients (10 atoms, 2,250 k-points): 91 s on 4 vCPUs (Intel Xeon).", "r²SCAN single point with electric field gradients on a coarser k-mesh as a check (10 atoms, 1,024 k-points): 30 s on 4 vCPUs (Intel Xeon).", "r²SCAN single point (10 atoms, 486 k-points): 37 s on 4 vCPUs (Intel Xeon).", "Together these used 11 vCPU-minutes."]}}